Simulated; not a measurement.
{"formula": "MgAg2", "space_group": "I4/mmm", "property": "plasma frequency and Fermi velocity", "method": {"name": "r²SCAN", "program": "The DFT code and BoltzTraP2 26.3.1", "known_error": "In our tests on 28 metals, its plasma frequencies missed the measured ones by 13% in the median and were mostly too high, most of all in the magnets Fe and FeSn, at 1.7 and 2.6 times the measured."}, "notes": ["BoltzTraP2 interpolated the bands from 338 irreducible k-points. The sums over the Fermi surface are at 300 K, without spin–orbit coupling. The plasma frequency is Drude's, unscreened. All electrons are taken to have one mean free path λ, which isn't calculated. Correlations that make electrons heavier are left out."], "structure": {"cell": {"a": 3.368, "c": 9.347}, "sites": [["Mg", "2a", 0, 0, 0], ["Ag", "4e", 0, 0, 0.3349]], "relaxed_in": "r²SCAN", "starting_structure": "a calculated one from the Alexandria database"}, "values": {"plasma_frequency_eV": 8.61, "rms_fermi_velocity_1e5_m_per_s": 13.2, "resistivity_times_mean_free_path_1e-16_ohm_m2": 8.91, "lowest_plasma_frequency_eV": 8.38, "highest_plasma_frequency_eV": 9.07, "resistivity_times_mean_free_path_along_best_axis_1e-16_ohm_m2": 8.01, "resistivity_times_mean_free_path_along_worst_axis_1e-16_ohm_m2": 9.44}, "ground_state": {"method": "r²SCAN", "program": "dft", "energy_above_hull_meV_per_atom": 15, "magnetic_order": "none"}, "notes_on_the_results": {"notes": ["The plasma frequency is 8.38 eV in the ab plane and 9.07 along c, with a root mean square of 8.61. On their own k-mesh, these sums have 0.29 states per eV and atom at the Fermi level.", "The resistivity times λ is 9.44 × 10⁻¹⁶ Ω m² in the ab plane and 8.01 along c, with a harmonic mean of 8.91."]}, "run_times": {"this_property": ["r²SCAN single point with band energies, 3 runs (3 atoms, 864 k-points): from 7 s (bands at 153 k-points) to 11 s (bands at 338 k-points) on 4 vCPUs (AMD EPYC), summing to 27 s.", "BoltzTraP2, band interpolation and Boltzmann transport, 2 runs (3 atoms, 3 bands): 6 s (153 irreducible k-points) and 7 s (338 irreducible k-points) on 4 vCPUs (AMD EPYC).", "Together these used 2.7 vCPU-minutes."]}}